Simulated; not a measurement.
{"formula": "NaTlP2O7", "space_group": "P-1", "property": "relaxed structure and formation energy", "method": {"name": "r²SCAN", "program": "our DFT code", "known_error": "On oxides and halides in our tests, it missed measured formation enthalpies by 0.07 eV per atom and volumes by 1% on average. Its competing phases and elements may have used any of our builds. Put on one zero, their energies agreed within 0.13 meV per atom in nine of ten, but about one magnetic run in fifty ended in another state."}, "notes": ["The values with spin–orbit coupling rest on a further run, with no atom moved. All the others leave it out. In our tests on six compounds, our DFT code and VASP differed by 0.01 eV per atom on average in the coupling's effect on the formation energy.", "The hull is built from a list of measured and predicted phases of these elements, in the same method. Most of those were relaxed by a learned potential and then loosely by DFT, which in a few left the potential's cell as it was.", "Without spin–orbit coupling, which lowers free atoms of Tl, Pb, Bi and Po, the cohesive energy is too high.", "A label such as P1 counts that element's sites, in the structure's order.", "The formation energy is relative to bcc Na, hcp Tl, black P (measured enthalpies usually start from red P or else from white P, which lies higher) and O₂ molecules.", "Our list of phases has no other structure of this formula, so none was compared.", "The gap in r²SCAN is typically 20 to 30% too narrow, by our tests."], "values": {"formation_energy_eV_per_atom": -2.078, "energy_above_hull_meV_per_atom": 0, "cohesive_energy_eV_per_atom": 4.79, "band_gap_eV": 2.41, "gap_is_direct": false, "least_direct_gap_eV": 2.52, "density_g_per_cm3": 4.82, "volume_Å3_per_atom": 12.57, "magnetic_order": "none", "formation_energy_with_spin_orbit_eV_per_atom": -2.067, "band_gap_with_spin_orbit_eV": 2.42, "least_direct_gap_with_spin_orbit_eV": 2.54, "dimensions_of_bonding": 3, "is_polar": false, "nearest_neighbours_Å": {"P–O": 1.48, "Tl–O": 2.21, "Na–O": 2.27}, "neighbours": {"Na": "7 O (5 at 2.27 to 2.64 and 2 at 2.98 to 2.99 Å) [2 more O at 3.39 to 3.44 Å]", "Tl": "6 O at 2.21 to 2.35 Å [TlO₆ octahedron, angles 77 to 101°]", "P1 and P2": "4 O at 1.48 to 1.61 Å", "O1, O4 and O7": "1 P at 1.52 to 1.53 Å, 1 Tl at 2.21 to 2.24 Å and 1 Na at 2.40 to 2.64 Å", "O2": "1 P at 1.48 Å and 2 Na at 2.27 and 2.29 Å", "O3": "2 P at 1.61 Å (138° apart)", "O5": "1 P at 1.56 Å, 2 Tl at 2.33 and 2.35 Å and 1 Na at 2.98 Å", "O6": "1 P at 1.52 Å, 1 Tl at 2.21 Å (P–O–Tl 128°) and 1 Na at 2.99 Å"}, "shortest_distances_of_other_pairs_Å": {"Na–Na": 3.28, "Na–P": 3.3, "Tl–Tl": 3.65, "Na–Tl": 3.68}, "lowest_mixture_of_other_formulas": [{"formula": "TlPO4", "space_group": "Cmcm", "share_of_atoms": 0.545, "formation_energy_eV_per_atom": -1.764, "structure_is_from": "the Materials Project"}, {"formula": "NaPO3", "space_group": "P-1", "share_of_atoms": 0.455, "formation_energy_eV_per_atom": -2.407, "structure_is_from": "the Materials Project"}], "energy_above_that_mixture_meV_per_atom": -22}, "structure": {"cell": {"a": 6.643, "b": 6.653, "c": 6.928, "alpha": 65.78, "beta": 84.72, "gamma": 82.38}, "sites": [["Na", "2i", 0.12, 0.202, 0.3241], ["Tl", "2i", 0.3347, 0.3989, 0.7385], ["P", "2i", 0.1453, 0.7205, 0.2493], ["P", "2i", 0.3816, 0.8568, 0.8337], ["O", "2i", 0.0002, 0.5884, 0.1999], ["O", "2i", 0.0505, 0.8639, 0.3561], ["O", "2i", 0.2439, 0.8809, 0.028], ["O", "2i", 0.2723, 0.7311, 0.7429], ["O", "2i", 0.3262, 0.5525, 0.3677], ["O", "2i", 0.3971, 0.0955, 0.677], ["O", "2i", 0.4118, 0.2622, 0.08]], "relaxed_in": "r²SCAN", "before_relaxation": {"source": "a guess, made by putting other elements into another crystal's structure, and relaxing or resizing it with learned potentials", "space_group": "P-1", "cell": {"a": 6.656, "b": 6.662, "c": 6.939, "alpha": 65.56, "beta": 84.95, "gamma": 82.46}, "sites": [["Na", "2i", 0.1279, 0.2041, 0.3297], ["Tl", "2i", 0.3332, 0.3932, 0.7415], ["P", "2i", 0.148, 0.7246, 0.2515], ["P", "2i", 0.3762, 0.8543, 0.8339], ["O", "2i", 0.0016, 0.5913, 0.2057], ["O", "2i", 0.0574, 0.8684, 0.358], ["O", "2i", 0.2444, 0.8846, 0.0283], ["O", "2i", 0.2634, 0.7235, 0.7524], ["O", "2i", 0.3296, 0.5557, 0.3686], ["O", "2i", 0.3882, 0.0927, 0.6719], ["O", "2i", 0.416, 0.2628, 0.0819]]}}, "notes_on_the_results": {"notes": ["DFT reaches this structure both by itself and after a learned potential has taken the relaxation's first steps. No distortion of lower symmetry was looked for, except any that an order of spins or orbitals brings, so the crystal may be unstable against one.", "Through its 7 O, Na shares edges with 1 Na, 2 Tl and 1 P, and corners with 2 Tl and 5 P. Through its 6 O, Tl shares edges with 2 Na and 1 Tl, and corners with 2 Na and 6 P. Through its 4 O, P1 shares an edge with 1 Na, and corners with 2 Na, 3 Tl and 1 P (P–O–P 138°). Through its 4 O, P2 shares corners with 3 Na, 3 Tl and 1 P (P–O–P 138°).", "The relaxed crystal is itself among the listed phases, one built by analogy with a form of NaMnP₂O₇.", "No moments survive from a start with parallel spins.", "The band gap is indirect, from the zone-boundary point k = (0.5, 0.5, 0) to Γ. The least direct gap lies at Γ. Here k is in the reciprocal axes of the conventional cell."]}, "run_times": {"relaxation_and_ground_state": ["The learned potential PET-MAD, first guess at the structure, which DFT may not use (22 atoms): 16 s on 4 vCPUs (Intel Xeon).", "Our DFT code, r²SCAN single point, 3 runs (22 atoms): from 6 s to 26 s (both of those: 36 k-points, spin-polarised) on 16 vCPUs (Intel Xeon), summing to 42 s.", "Our DFT code, r²SCAN single point (22 atoms, 3×3×3 k-mesh): 15 s on 4 vCPUs (Intel Xeon).", "Our DFT code, r²SCAN relaxation, 2 runs (22 atoms): 9 s (3×3×3 k-mesh, 6 steps) and 18 s (36 k-points, 7 steps) on 16 vCPUs (Intel Xeon).", "Our DFT code, r²SCAN single point with band energies, 2 runs (22 atoms, 36 k-points): 5 s (bands at 14 k-points) and 30 s (bands at 155 k-points) on 16 vCPUs (Intel Xeon).", "Our DFT code, r²SCAN+SOC single point with band energies (22 atoms, 3×3×3 k-mesh, bands at 14 k-points): 21 s on 16 vCPUs (Intel Xeon).", "Together these used 35 vCPU-minutes."]}}